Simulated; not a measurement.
{"formula": "La2Pd2SbAs", "space_group": "P-6m2", "property": "Bader charges", "method": {"name": "r²SCAN, with Bader's analysis of the density", "program": "our DFT code", "known_error": "In our tests on over 100 crystals, our DFT code's and VASP's mean charges of an element differed by 0.01 e in the median, and by about 0.3 e at most, in perchlorates, where our DFT code's match a calculation with all the electrons."}, "notes": ["Sites are numbered by element in the order of the structure's list, and are given only where an element's atoms differ by 0.05 e or more.", "A Bader charge is not an oxidation state: in a salt it's usually smaller, and in an alloy it also counts how the atoms share the space.", "Our own script averages the atoms' charges, and gives any maximum of the density on a bond between two like atoms of a non-metal or metalloid to those atoms.", "Electrons between the atoms, as in an electride, count as an atom's unless the density has a maximum there.", "The values leave out spin–orbit coupling."], "values": {"mean_charges_e": {"La": 1.64, "Pd": -0.76, "Sb": -0.74, "As": -1.04}, "charges_of_unlike_sites_e": {"Pd1": -0.65, "Pd2": -0.86}, "mean_basin_volumes_Å3": {"La": 22.1, "Pd": 22.8, "Sb": 28.8, "As": 25.6}}, "structure": {"cell": {"a": 4.52, "c": 8.157}, "sites": [["La", "2g", 0, 0, 0.2398], ["Pd", "1c", "1/3", "2/3", 0], ["Pd", "1f", "2/3", "1/3", 0.5], ["Sb", "1d", "1/3", "2/3", 0.5], ["As", "1e", "2/3", "1/3", 0]], "relaxed_in": "r²SCAN", "starting_structure": "a calculated one from the Open Quantum Materials Database"}, "ground_state": {"method": "r²SCAN", "program": "our DFT code", "energy_above_hull_meV_per_atom": 19, "magnetic_order": "none"}, "run_times": {"this_property": ["Our DFT code, r²SCAN single point with Bader charges (6 atoms, 726 k-points): 15 s on 4 vCPUs (AMD EPYC)."]}}